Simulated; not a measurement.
{"formula": "GdPS4", "space_group": "I4_1/acd", "property": "magnetic ground state among collinear orders", "method": {"name": "r²SCAN", "program": "dft", "known_error": "On compounds whose moments are Gd's in our tests, it told rightly whether a magnet has a net moment or is an antiferromagnet in 74 of 88, and gave a net moment to 14 of the 68 antiferromagnets. Its competing phases and elements may have used any of our builds. Put on one zero, their energies agreed within 0.13 meV per atom in nine of ten, but about one magnetic run in fifty ended in another state."}, "notes": ["The moments are spins alone, and a site's is that within a sphere whose radius is about 0.4 of its atom's shortest bond.", "A label such as Gd1 counts that element's sites, in the structure's order.", "The gap in r²SCAN is typically 20 to 30% too narrow, by our tests."], "caution": "Some of these results are doubtful; see the notes after them.", "structure": {"origin_choice": 2, "cell": {"a": 10.809, "c": 19.174}, "sites": [["Gd", "8a", 0, 0.25, 0.375], ["Gd", "8b", 0, 0.25, 0.125], ["P", "16e", 0.0375, 0, 0.25], ["S", "32g", 0.0664, 0.0035, 0.8385], ["S", "32g", 0.0896, 0.1133, 0.0029]], "relaxed_in": "r²SCAN", "starting_structure": "a measured one from the Crystallography Open Database"}, "values": {"magnetic_order": "antiferromagnetic", "kind_of_order_is_decided_in_this_method": false, "net_moment_μB_per_formula_unit": 0.0, "site_moments_μB": {"Gd1": [6.99, -6.99], "Gd2": [6.99, -6.99]}, "list_of_orders": [{"order": "the ground state's order (spins opposed in none of the Gd1–Gd2 pairs at 4.79 Å, all at 5.40 Å and all of the other Gd1–Gd1 pairs at 7.22 Å)", "energy_meV_per_magnetic_atom": -1.1}, {"order": "spins opposed in half of the Gd1–Gd2 pairs at 4.79 Å, all at 5.40 Å and half of the other Gd1–Gd1 pairs at 7.22 Å", "energy_meV_per_magnetic_atom": -0.8}, {"order": "spins opposed in 1/4 of the Gd1–Gd2 pairs at 4.79 Å, 3/4 at 5.40 Å and all of the other Gd1–Gd1 pairs at 7.22 Å", "energy_meV_per_magnetic_atom": -0.7}, {"order": "spins opposed in all of the Gd1–Gd2 pairs at 4.79 Å, all at 5.40 Å and none of the other Gd1–Gd1 pairs at 7.22 Å", "energy_meV_per_magnetic_atom": -0.5}, {"order": "parallel spins", "energy_meV_per_magnetic_atom": 0}]}, "ground_state": {"method": "r²SCAN", "program": "dft", "energy_above_hull_meV_per_atom": 0}, "notes_on_the_results": {"notes": ["By their coarse meshes of k-points, the list's energies can be several meV off.", "Learned potentials relaxed some other structures of this formula and put them higher, and DFT didn't calculate them, so one may still be lower.", "The magnetic order is undecided, since the lowest states are too close to rank with confidence. One of them has a net moment of 1.8 μB per formula unit, and the values are for another. Spins are parallel out to 4.79 Å, and opposed in all of the Gd1–Gd2 pairs at 5.40 Å and in all of the Gd1–Gd1 pairs at 7.22 Å. The spins form alternating (110) layers, 3.8 Å apart.", "This is the lowest state found from 39 collinear starts. The list's distances and energies, per Gd, are from rougher runs with fewer k-points, on the structure relaxed from parallel spins. With the full k-points, and relaxed only where that promised a gain, this state lies 1.1 meV per Gd below parallel spins. Relaxing this order promised next to no gain, so its structure is the one to which the parallel start relaxed. The gap depends on the order: in r²SCAN and on the same k-points, another state, with a net moment of 1.8 μB per formula unit, has a gap that is 0.06 eV narrower. The list leaves out further states, from −0.7 up."]}}